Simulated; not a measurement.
{"formula": "LuTa7O19", "space_group": "P-6c2", "property": "spin–orbit splittings at the band edges", "method": {"name": "r²SCAN with spin–orbit coupling", "program": "dft", "known_error": "In our tests on 11 semiconductors with no atom heavier than tellurium, r²SCAN's split-off energies were typically 5% under the measured ones (in Carrier and Wei, arXiv:cond-mat/0403409), while its gaps are usually too narrow, and its spin splittings have had only one test against measurement (Sakano et al., arXiv:1205.3005)."}, "notes": ["The bands, and so the gap, were made self-consistent with spin–orbit coupling, with no atom moved.", "r²SCAN puts lutetium's filled 4f level too high, so it may form the valence top here or mix into it, where a real crystal's doesn't.", "The remaining notes are on the crystal's structure and ground state.", "In a wide-gap oxide of Ti, V, Nb, Ta, Mo or W, the gap in r²SCAN is typically 0 to 15% below the measured edge of absorption, by our tests.", "With spin–orbit coupling a gap in r²SCAN is usually too narrow, so it needn't be nearer the real one than the gap without."], "caution": "The crystal's structure or ground state is in some doubt; see the notes after the results.", "structure": {"cell": {"a": 6.202, "c": 19.881}, "sites": [["Lu", "2a", 0, 0, 0], ["Ta", "2c", "1/3", "2/3", 0], ["Ta", "12l", 0.0268, 0.333, 0.1556], ["O", "4g", 0, 0, 0.1314], ["O", "4h", "1/3", "2/3", 0.1654], ["O", "6k", 0.0457, 0.2909, 0.25], ["O", "12l", 0.0963, 0.3742, 0.0554], ["O", "12l", 0.4206, 0.0869, 0.6531]], "relaxed_in": "r²SCAN", "starting_structure": "a calculated one from the Materials Project"}, "values": {"r²SCAN_gap_without_the_coupling_eV": 3.81, "r²SCAN_gap_with_the_coupling_eV": 3.64, "valence_top_at": "Γ", "conduction_bottom_at": "K", "valence_spin_splitting_meV": 0, "valence_spin_splitting_coefficient_α_eV_Å": "under 0.05", "conduction_spin_splitting_meV": 91}, "ground_state": {"method": "r²SCAN", "program": "dft", "energy_above_hull_meV_per_atom": 5, "magnetic_order": "none"}, "notes_on_the_results": {"notes": ["Without the coupling, neither edge is a threefold level that lies clear of the other bands, so no split-off energy is given.", "Spins at the valence edge: the band's two branches lie within 1 meV of each other. Near Γ they have no splitting that is linear in k, or one with a coefficient under 0.05 eV Å.", "Spins at the conduction edge: the band's two branches lie 91 meV apart, with their spins along [0 0 1]. The edge is a valley away from the k-points at which time reversal makes them meet, so it has no linear coefficient. Of such points the band comes nearest to the edge at M, 61 meV higher, near which its branches part by 2αk, with α of 0.06 eV Å along [0 1 0], under 0.05 along [0 0 1], and next to nothing at right angles to both.", "The remaining notes are on the crystal's structure and ground state.", "The ground state's band edges weren't searched for again with spin–orbit coupling, so its gap with that may be too wide."]}, "run_times": {"this_property": ["r²SCAN+SOC single point with band energies (54 atoms, 32 k-points, with a search for the band edges over many further k-points): 4.2 min on 16 vCPUs (AMD EPYC)."]}}